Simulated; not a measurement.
{"formula": "Tl4PbTe3", "space_group": "I4/mcm", "property": "relaxed structure and ground state", "method": {"name": "PBE0", "program": "dft", "in_general": "The crystal is relaxed with density functional theory in a plane-wave PAW code, using PBE0, a hybrid functional with a quarter of exact exchange, with spin. DFT starts from a learned potential's guess (PET-MAD or PET-OMat) where that lies near the starting structure, and from the starting structure too where the guess goes far. A few collinear magnetic orders are tried wherever a moment survives, and the relaxation keeps the starting symmetry unless such an order lowers it. All this is at 0 K, for perfectly ordered crystals, without zero-point energy, spin–orbit coupling, a Hubbard U or long-range dispersion forces. Here r²SCAN relaxes each crystal first and searches its magnetic orders. PBE0 then relaxes it again on a coarser k-mesh, and its energy is corrected to the usual mesh by the change that r²SCAN shows between the two. In HSE06, where we tested it, that leaves an error of about 2 meV per atom in an insulator, and up to 20 in a metal. Where both functionals give a crystal no moments and a gap of over 0.15 eV, and r²SCAN shows that the coarser mesh displaces its structure, that is corrected in the same way.", "caveats": ["PBE0 is meant for wide gaps. In our tests, those that it put under 5 eV were 0.5 eV too wide on average, though ZnO's and AgCl's were a little too narrow.", "Spin–orbit coupling, which is left out, may narrow or close this gap. In our tests on 186 insulators with lead, pooled over methods from PBE and r²SCAN to hybrids and G₀W₀, it took 0.3 eV off the gap in the median, and up to 1.4."]}, "values": {"volume_Å3_per_atom": 33.41, "density_g_per_cm3": 8.74, "formation_energy_eV_per_atom": -0.395, "band_gap_eV": 0.95, "least_direct_gap_eV": 0.95, "magnetic_order": "none"}, "structure": {"cell": {"a": 8.94, "c": 13.377}, "sites": [["Tl", "16l", 0.1464, 0.6464, 0.1585], ["Pb", "4c", 0, 0, 0], ["Te", "4a", 0, 0, 0.25], ["Te", "8h", 0.334, 0.834, 0]], "relaxed_in": "PBE0", "starting_structure": "a measured one from the Crystallography Open Database", "before_relaxation": {"space_group": "I4/mcm", "cell": {"a": 8.849, "c": 13.059}, "sites": [["Tl", "16l", 0.1476, 0.6476, 0.162], ["Pb", "4c", 0, 0, 0], ["Te", "4a", 0, 0, 0.25], ["Te", "8h", 0.336, 0.836, 0]]}}, "measured": ["Measured at an unlisted temperature: a = 8.849 Å and c = 13.059 Å (Inorganic Materials (USSR) 24, 1265, 1988; COD 1539243). The relaxed volume is 4.5% larger. In the measured cell, the relaxed fractional coordinates put every atom within 0.05 Å of its measured place."], "notes_on_the_results": {"notes": ["Relaxed Tl₄PbTe₃: space group I4/mcm, 16 atoms in the primitive cell, 33.41 Å³ per atom, 8.74 g/cm³", "Neighbours: Tl has 5 Te (1 at 3.18, 2 at 3.51 and 2 at 3.63 Å) and 4 Tl (2 at 3.58, 1 at 3.59 and 1 at 3.70 Å). Pb has 6 Te (4 at 3.33 and 2 at 3.34 Å) [PbTe₆ octahedron]. Te1 has 2 Pb at 3.34 Å and 8 Tl at 3.63 Å. Te2 has 6 Tl (2 at 3.18 and 4 at 3.51 Å) and 2 Pb at 3.33 Å.", "Formation energy: −0.395 eV per atom, from hcp Tl (space group P6_3/mmc), fcc Pb (space group Fm-3m) and trigonal Te (space group P3_121).", "Magnetism: no moments.", "r²SCAN had relaxed the crystal to 33.39 Å³ per atom.", "Band gap (PBE0): 0.95 eV, direct, at Γ. Spin–orbit coupling, which is left out, may narrow or close this gap. In our tests on 186 insulators with lead, pooled over methods from PBE and r²SCAN to hybrids and G₀W₀, it took 0.3 eV off the gap in the median, and up to 1.4. On this structure r²SCAN's gap is 0.42 eV, and direct. PBE0 is meant for wide gaps. In our tests, those that it put under 5 eV were 0.5 eV too wide on average, though ZnO's and AgCl's were a little too narrow."]}, "run_times": {"this_calculation": ["r²SCAN single point, 3 runs (16 atoms): from 11 s (16 k-points, spin-polarised) to 28 s (128 k-points) on 4 vCPUs, summing to 51 s.", "r²SCAN relaxation, 2 runs (16 atoms, 75 k-points): 6 s (2 steps) and 17 s (5 steps) on 16 vCPUs (AMD EPYC).", "PBE0 relaxation (16 atoms, 16 k-points, 4 steps): 82 s on 16 vCPUs (AMD EPYC).", "r²SCAN single point with band energies (16 atoms, 75 k-points, bands at 42 k-points): 10 s on 16 vCPUs (AMD EPYC).", "r²SCAN single point with band energies (16 atoms, 75 k-points, bands at 3 k-points): 14 s on 4 vCPUs (Intel Xeon).", "PBE0 single point (16 atoms, 3×3×3 k-mesh): 86 s on 16 vCPUs (AMD EPYC).", "PBE0 single point with band energies (16 atoms, 3×3×3 k-mesh, bands at 3 k-points): 76 s on 16 vCPUs (AMD EPYC).", "Together these used 78 vCPU-minutes."]}}